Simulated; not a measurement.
{"formula": "Sr6InGa", "space_group": "I4/mmm", "property": "Bader charges", "method": {"name": "r²SCAN, with Bader's analysis of the density", "program": "our DFT code", "known_error": "In our tests on over 100 crystals, our DFT code's and VASP's mean charges of an element differed by 0.01 e in the median, and by about 0.3 e at most, in perchlorates, where our DFT code's match a calculation with all the electrons."}, "notes": ["Sites are numbered by element in the order of the structure's list, and are given only where an element's atoms differ by 0.05 e or more.", "A Bader charge is not an oxidation state: in a salt it's usually smaller, and in an alloy it also counts how the atoms share the space.", "Our own script averages the atoms' charges, and gives any maximum of the density on a bond between two like atoms of a non-metal or metalloid to those atoms.", "Electrons between the atoms, as in an electride, count as an atom's unless the density has a maximum there."], "caution": "The crystal's structure or ground state is in some doubt; see the notes after the results.", "values": {"mean_charges_e": {"Sr": 0.66, "In": -2.04, "Ga": -1.9}, "charges_of_unlike_sites_e": {"Sr1": -0.22, "Sr2": 1.09}, "mean_basin_volumes_Å3": {"Sr": 39.4, "In": 58.4, "Ga": 53.1}}, "structure": {"cell": {"a": 5.758, "c": 20.965}, "sites": [["Sr", "4e", 0, 0, 0.2492], ["Sr", "8g", 0, 0.5, 0.0903], ["In", "2a", 0, 0, 0], ["Ga", "2b", 0, 0, 0.5]], "relaxed_in": "r²SCAN", "starting_structure": "a calculated one from the Alexandria database"}, "ground_state": {"method": "r²SCAN", "program": "our DFT code", "energy_above_hull_meV_per_atom": 65, "magnetic_order": "ferromagnetic", "kind_of_order_is_decided_in_this_method": false}, "notes_on_the_results": {"notes": ["The remaining notes are on the crystal's structure and ground state.", "DFT often gives a metal weak moments that the real one lacks, so this one's may not be real."]}, "run_times": {"this_property": ["Our DFT code, r²SCAN single point with Bader charges (8 atoms, 243 k-points, spin-polarised): 87 s on 4 vCPUs (AMD EPYC)."]}}